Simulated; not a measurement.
{"formula": "La4Co3MnO12", "space_group": "P-1", "property": "lattice thermal conductivity", "of": {"temperature_K": 600}, "method": {"name": "the phonons' Boltzmann equation with three-phonon, four-phonon and isotope scattering but none by spins, and wave-like tunnelling between branches, on forces from r²SCAN+U", "program": "The DFT code, phono3py 4.13 and FourPhonon 1.3, with our own scripts for the force constants", "known_error": "In our test of r²SCAN near 300 K on 7 crystals with such strongly damped phonons, it was typically a factor of 1.4 from the measured value, and mostly too low. None of those was a metal or a magnet, or held hydrogen."}, "notes": ["The crystal is taken as perfectly ordered, and any mixing of its elements on one kind of site, as in a solid solution, would usually lower the conductivity, and greatly if their masses differ widely.", "The conductivity is a mean over directions, for the perfect lattice as it is at 0 K, whether or not that survives to this temperature.", "The force constants were fitted to the forces in 142 randomly displaced supercells, with Born charges found by perturbation theory with PBEsol+U, on the crystal as relaxed in that, with a U of 3.32 eV on Co and 3.9 eV on Mn.", "The forces are those of the ferromagnetic state that was calculated, at 0 K. Heat that the spins carry is left out, and so is their scattering of phonons. That scattering would lower the lattice's part, above all where the spins are disordered. In our test at 300 K, MnF₂, MnO and MnTe, and NiO and Fe₂O₃ with a U, came out at 0.7 to 1.4 times their measured conductivities, but Cr₂O₃ at 3.4 times.", "The strongest bonds set the cubic forces' share, which says little of a loosely held atom.", "The carriers' medians are weighted by the heat that each mode carries, and that of the free path needn't be the product of the other two. These medians follow whichever modes still carry the heat, so more scattering can raise them.", "Branches are counted from the lowest at each wavevector.", "The phonons' mesh has 315 wavevectors, and a listed mode's share of the heat is that of all its equivalent wavevectors together. The modes nearest Γ also stand for the longer waves that the mesh misses, so their shares, and those of the lowest frequencies, depend on the mesh.", "Tunnelling between branches is in the conductivity, and is left out of the shares of the heat and of the medians.", "An element's sites are numbered in the order in which the structure lists them.", "The heat capacity and the diffusivity too are the vibrations' alone.", "Wavevectors q are in the reciprocal axes of the conventional cell.", "The remaining notes are on the crystal's structure and ground state.", "In our tests on oxides, the gap in r²SCAN with a U missed measured ones by 0.5 eV on average, and was about as often too wide as too narrow.", "r²SCAN+U can choose the wrong magnetic order, or give one to a crystal that really has none."], "caution": "Some of these results are doubtful; see the notes after them.", "structure": {"cell": {"a": 5.512, "b": 5.493, "c": 7.739, "alpha": 89.95, "beta": 89.69, "gamma": 89.82}, "sites": [["La", "2i", 0.0053, 0.5258, 0.7526], ["La", "2i", 0.4949, 0.0248, 0.7513], ["Co", "1a", 0, 0, 0], ["Co", "1b", 0, 0, 0.5], ["Co", "1e", 0.5, 0.5, 0], ["Mn", "1h", 0.5, 0.5, 0.5], ["O", "2i", 0.0665, 0.006, 0.243], ["O", "2i", 0.2211, 0.2664, 0.9644], ["O", "2i", 0.2322, 0.2861, 0.5357], ["O", "2i", 0.2644, 0.7778, 0.9646], ["O", "2i", 0.2884, 0.7705, 0.5374], ["O", "2i", 0.4322, 0.5093, 0.2581]], "relaxed_in": "r²SCAN+U (U = 2.3 eV on Co and 1.7 eV on Mn)", "starting_structure": "a guess, made by putting other elements into another crystal's structure, and relaxing or resizing it with learned potentials"}, "values": {"conductivity_W_per_m_K": 2.3, "conductivity_by_axis_W_per_m_K": {"a": 2.5, "b": 2.3, "c": 2.0}, "isotopically_pure_conductivity_W_per_m_K": 2.3, "conductivity_in_100_nm_grains_W_per_m_K": 2.0, "conductivity_by_axis_within_one_100_nm_grain_W_per_m_K": {"a": 2.2, "b": 2.1, "c": 1.8}, "frequency_below_which_heat_is_carried_in_100_nm_grains_cm-1": {"50%": 70, "90%": 411}, "percent_of_heat_by_the_lowest_three_branches_in_100_nm_grains": 57, "lattice_thermal_diffusivity_mm2_per_s": 0.68, "isochoric_heat_capacity_MJ_per_m3_K": 3.34, "heat_carriers": {"median_free_path_nm": 9.1, "median_speed_km_per_s": 2.7, "median_lifetime_ps": 3.2, "percent_of_heat_capacity_that_carries_half_the_heat": 0.73}, "frequency_below_which_heat_is_carried_cm-1": {"50%": 63, "90%": 372}, "percent_of_heat_by_frequency_cm-1": {"0 to 50": 34, "50 to 100": 35, "100 to 150": 5, "150 to 200": 5, "200 to 250": 6, "250 to 300": 2, "300 to 350": 2, "350 to 400": 2, "400 to 450": 3, "450 to 500": 3, "over 500": 3}, "percent_of_heat_by_branch": {"1": 21, "2": 28, "3": 15, "4": 3, "5": 2, "6": 2, "7 to 60": 29}, "modes_that_carry_the_most_heat": [{"branch": 3, "at": "q = (1/7, 0, 0)", "equivalent_wavevectors": 2, "frequency_cm-1": 54, "speed_km_per_s": 5.9, "lifetime_ps": 11, "percent_of_heat": 5.7}, {"branch": 2, "at": "q = (0, 0, 1/5)", "equivalent_wavevectors": 2, "frequency_cm-1": 30, "speed_km_per_s": 3.3, "lifetime_ps": 18, "percent_of_heat": 3.0}, {"branch": 2, "at": "q = (1/7, 0, 0)", "equivalent_wavevectors": 2, "frequency_cm-1": 30, "speed_km_per_s": 3.3, "lifetime_ps": 15, "percent_of_heat": 2.6}, {"branch": 2, "at": "q = (0, 1/9, 0)", "equivalent_wavevectors": 2, "frequency_cm-1": 22, "speed_km_per_s": 3.2, "lifetime_ps": 22, "percent_of_heat": 2.4}, {"branch": 3, "at": "q = (0, 1/9, 0)", "equivalent_wavevectors": 2, "frequency_cm-1": 38, "speed_km_per_s": 5.2, "lifetime_ps": 6.6, "percent_of_heat": 1.9}, {"branch": 1, "at": "q = (0, 1/9, 0)", "equivalent_wavevectors": 2, "frequency_cm-1": 21, "speed_km_per_s": 3.2, "lifetime_ps": 18, "percent_of_heat": 1.9}, {"branch": 1, "at": "q = (1/7, 0, 0)", "equivalent_wavevectors": 2, "frequency_cm-1": 28, "speed_km_per_s": 3.1, "lifetime_ps": 12, "percent_of_heat": 1.8}, {"branch": 3, "at": "q = (0, 0, 1/5)", "equivalent_wavevectors": 2, "frequency_cm-1": 49, "speed_km_per_s": 4.9, "lifetime_ps": 3.9, "percent_of_heat": 1.4}], "heat_capacity_weighted_anharmonic_linewidth_percent_of_frequency": 5.8, "cubic_forces_at_classical_thermal_displacements_percent_of_harmonic": 21, "four_phonon_percent_of_heat_carrying_phonons_scattering": 10, "tunnelling_percent_of_conductivity": 33}, "ground_state": {"method": "r²SCAN+U", "program": "dft", "energy_above_hull_meV_per_atom": 3, "magnetic_order": "ferromagnetic"}, "notes_on_the_results": {"notes": ["Those differ slightly, which adds to the error of any difference between the runs, and can by itself fail a check.", "The conductivity would be 8% higher without four-phonon scattering, and 1% lower in the relaxation-time approximation.", "Our own correction for the longest sound waves, which phono3py's mesh samples poorly, gives 11% of the conductivity.", "The grains' walls are taken to scatter every phonon. The conductivity in grains includes 0.75 W/(m K) of tunnelling, which was calculated again with the walls' scattering added to the modes' widths. The values by axis within one grain include tunnelling.", "Tunnelling isn't calculated again for the mean values without four-phonon scattering and with one isotope of each element, but is held at 0.75 W/(m K).", "By the fitted force constants, the lowest optical mode at Γ is 67 cm⁻¹, moving the atoms mostly along b, with 79% of its kinetic energy on La (43% on La1 and 36% on La2) and 21% on O; and the lowest mode of the waves that double the cell, at q = (0, 0, 1/2), is 48 cm⁻¹, moving the atoms mostly along b, with 74% of its kinetic energy on La (40% on La1 and 33% on La2) and 19% on O. A mode can be low because its atoms are heavy, so these shares needn't show which atom is held most loosely.", "At 600 K its phonons are strongly damped. Heat then also shifts their frequencies, which is left out, and can change the value by a third or more.", "A separate calculation of its harmonic spectrum, by frozen waves, found no imaginary mode at its own wavevectors."]}, "run_times": {"this_property": ["Drawing of randomly displaced supercells: 5 s on 4 vCPUs (AMD EPYC).", "r²SCAN+U single point, 143 runs (spin-polarised): from 99 s (60 atoms, 30 k-points) to 50 min (100 atoms, 30 k-points) on 16 vCPUs, summing to 28 h.", "r²SCAN+U single point, with its SCF unconverged, 3 runs (spin-polarised): from 51 min to 94 min (both of those: 100 atoms, 18 k-points) on 16 vCPUs (Intel Xeon), summing to 3.3 h.", "r²SCAN+U single point, 3 runs (spin-polarised): from 87 min (100 atoms, 18 k-points) to 2.0 h (80 atoms, 24 k-points) on 32 vCPUs, summing to 5.0 h.", "PBEsol+U single point, 4 runs (20 atoms, spin-polarised): from 15 s (24 k-points, light settings) to 42 s (36 k-points) on 4 vCPUs (Intel Xeon), summing to 1.9 min.", "PBEsol+U single point, 2 runs (20 atoms, spin-polarised): 41 s (192 k-points) and 65 s (180 k-points) on 16 vCPUs (Intel Xeon).", "PBEsol+U search for the lowest filling of the orbitals, 2 runs (20 atoms, 12 k-points, spin-polarised, light settings): 22 s to 4.7 min each on 4 vCPUs (Intel Xeon).", "PBEsol+U relaxation (20 atoms, 90 k-points, spin-polarised, 7 steps): 29 s on 16 vCPUs (AMD EPYC).", "PBEsol+U single point with band energies, 2 runs (20 atoms, 180 k-points, spin-polarised): 55 s (bands at 276 k-points) and 64 s (bands at 53 k-points) on 16 vCPUs.", "PBEsol+U DFPT permittivity and Born charges with their ground state (20 atoms, 180 k-points, 680-point k-mesh for the density and further k-points of its own for the field's response, spin-polarised): 39 min on 32 vCPUs (AMD EPYC).", "phono3py and FourPhonon, phonon Boltzmann transport with three-phonon scattering and randomly sampled four-phonon processes, after a fit of force constants to given forces (20 atoms, 315 three-phonon q-points): 18 min on 16 vCPUs (AMD EPYC).", "Together these used 681 vCPU-hours."]}}